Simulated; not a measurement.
{"formula": "Sc2Hf2Zr", "space_group": "Cmcm", "property": "relaxed structure and formation energy", "method": {"name": "r²SCAN", "program": "dft", "known_error": "On alloys and other crystals with few anions or none in our tests, it missed measured formation enthalpies by 0.05 eV per atom and volumes by 1.5% on average. Its competing phases and elements may have used any of our builds. Put on one zero, their energies agreed within 0.13 meV per atom in nine of ten, but about one magnetic run in fifty ended in another state."}, "notes": ["A learned potential took the relaxation's first steps, and DFT finished it. No distortion of lower symmetry was looked for, except any that an order of spins or orbitals brings, so the crystal may be unstable against one.", "The values with spin–orbit coupling rest on a further run, with no atom moved and the spins started along c. All the others leave it out.", "The hull is built from a list of measured and predicted phases of these elements, in the same method. Most of those were relaxed by a learned potential and then loosely by DFT, which in a few left the potential's cell as it was.", "In our tests the cohesive energies of 22 transition metals missed by 0.4 eV per atom on average, and a compound carries its elements' errors in proportion.", "The states at the Fermi level are averaged over about 0.1 eV.", "A label such as Sc1 counts that element's sites, in the structure's order.", "The formation energy is relative to hcp Sc (ferromagnetic in r²SCAN, unlike the real metal; the moments lower that metal by about 40 meV per Sc atom), hcp Hf and ω-Zr (lower in r²SCAN than its usual form).", "Our list of phases has no other structure of this formula, so none was compared."], "caution": "Some of these results are doubtful; see the notes after them.", "values": {"formation_energy_eV_per_atom": 0.074, "energy_above_hull_meV_per_atom": 85, "cohesive_energy_eV_per_atom": 5.22, "band_gap_eV": 0.0, "states_at_fermi_level_per_eV_per_atom": 1.36, "unenhanced_sommerfeld_coefficient_mJ_per_K2_per_mol_of_atoms": 3.21, "density_g_per_cm3": 7.59, "volume_Å3_per_atom": 23.53, "magnetic_order": "antiferromagnetic", "kind_of_order_is_decided_in_this_method": false, "net_moment_μB_per_formula_unit": 0.0, "formation_energy_with_spin_orbit_eV_per_atom": 0.071, "band_gap_with_spin_orbit_eV": 0.0, "states_at_fermi_level_with_spin_orbit_per_eV_per_atom": 1.36, "dimensions_of_bonding": 3, "is_polar": false, "nearest_neighbours_Å": {"Hf–Hf": 3.15, "Hf–Zr": 3.16, "Sc–Sc": 3.18}, "neighbours": {"Sc1": "8 Sc (4 at 3.18 and 4 at 3.37 Å), 2 Zr at 3.25 Å and 2 Hf at 3.25 Å [cuboctahedron]", "Sc2": "8 Sc (4 at 3.18, 2 at 3.37 and 2 at 3.38 Å), 2 Zr at 3.24 Å and 2 Hf at 3.26 Å [cuboctahedron]", "Hf1": "8 Hf (2 at 3.15, 2 at 3.16 and 4 at 3.18 Å) and 4 Zr (2 at 3.16 and 2 at 3.17 Å) [cuboctahedron]", "Hf2": "4 Hf (2 at 3.15 and 2 at 3.16 Å), 4 Zr at 3.18 Å and 4 Sc (2 at 3.25 and 2 at 3.26 Å) [cuboctahedron]", "Zr": "8 Hf (2 at 3.16, 2 at 3.17 and 4 at 3.18 Å) and 4 Sc (2 at 3.24 and 2 at 3.25 Å) [cuboctahedron]"}, "lowest_mixture_of_other_formulas": [{"formula": "ScHf5", "space_group": "P-62m", "share_of_atoms": 0.36, "formation_energy_eV_per_atom": -0.006, "structure_is_from": "the Materials Project"}, {"formula": "Sc", "share_of_atoms": 0.34}, {"formula": "HfZr2", "space_group": "P6/mmm", "share_of_atoms": 0.3, "formation_energy_eV_per_atom": -0.03, "structure_is_from": "OQMD"}], "energy_above_that_mixture_meV_per_atom": 85}, "structure": {"cell": {"a": 4.484, "b": 23.298, "c": 4.505}, "sites": [["Sc", "4c", 0, 0.0539, 0.25], ["Sc", "4c", 0, 0.446, 0.25], ["Hf", "4c", 0, 0.25, 0.25], ["Hf", "4c", 0, 0.6551, 0.25], ["Zr", "4c", 0, 0.8457, 0.25]], "relaxed_in": "r²SCAN", "before_relaxation": {"source": "a calculated one from the Alexandria database", "space_group": "Cmcm", "cell": {"a": 4.508, "b": 22.911, "c": 4.505}, "sites": [["Sc", "4c", 0, 0.0538, 0.25], ["Sc", "4c", 0, 0.4457, 0.25], ["Hf", "4c", 0, 0.25, 0.25], ["Hf", "4c", 0, 0.6537, 0.25], ["Zr", "4c", 0, 0.8477, 0.25]]}}, "notes_on_the_results": {"notes": ["The magnetic order is undecided, since the lowest states are too close to rank with confidence. Only some starts reach its moments, and DFT often gives such a metal moments that the real one lacks, so this one's may not be real."]}, "run_times": {"relaxation_and_ground_state": ["The learned potential PET-MAD, first guess at the structure, which DFT may not use (10 atoms): 10 s on 4 vCPUs (Intel Xeon).", "r²SCAN single point, 22 runs (10 atoms): from 11 s (128 k-points, light settings) to 2.1 min (128 k-points, spin-polarised, light settings) on 4 vCPUs (AMD EPYC), summing to 15 min.", "r²SCAN single point, 22 runs: from 11 s (10 atoms, 480 k-points) to 7.5 min (20 atoms, 240 k-points, spin-polarised) on 16 vCPUs, summing to 29 min.", "r²SCAN relaxation, 2 runs (6 steps): 11 s (10 atoms, 160 k-points) and 4.2 min (20 atoms, 240 k-points, spin-polarised) on 16 vCPUs (AMD EPYC).", "r²SCAN single point with band energies (20 atoms, 240 k-points, bands at 155 k-points, spin-polarised): 2.8 min on 16 vCPUs (AMD EPYC).", "r²SCAN single point with density of states (20 atoms, 48 k-points, 384-point k-mesh for the density of states, spin-polarised): 67 s on 16 vCPUs (AMD EPYC).", "r²SCAN+SOC single point with density of states (20 atoms, 48 k-points, 384-point k-mesh for the density of states): 5.8 min on 16 vCPUs (AMD EPYC).", "Together these used 12 vCPU-hours."]}}